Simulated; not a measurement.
{"formula": "MoPd2Si3", "space_group": "Pmc2_1", "property": "plasma frequency and Fermi velocity", "method": {"name": "r²SCAN", "program": "The DFT code and BoltzTraP2 26.3.1", "known_error": "In our tests on 28 metals, its plasma frequencies missed the measured ones by 13% in the median and were mostly too high, most of all in the magnets Fe and FeSn, at 1.7 and 2.6 times the measured."}, "notes": ["BoltzTraP2 interpolated the bands from 520 irreducible k-points. The sums over the Fermi surface are at 300 K, without spin–orbit coupling. The plasma frequency is Drude's, unscreened. All electrons are taken to have one mean free path λ, which isn't calculated. Correlations that make electrons heavier are left out."], "structure": {"cell": {"a": 3.423, "b": 9.241, "c": 5.523}, "sites": [["Mo", "2a", 0, 0.1058, 0], ["Pd", "2a", 0, 0.2133, 0.4993], ["Pd", "2b", 0.5, 0.4652, 0.488], ["Si", "2a", 0, 0.3729, 0.1563], ["Si", "2b", 0.5, 0.0608, 0.3218], ["Si", "2b", 0.5, 0.2814, 0.8183]], "relaxed_in": "r²SCAN", "starting_structure": "a calculated one from the Alexandria database"}, "values": {"plasma_frequency_eV": 3.46, "rms_fermi_velocity_1e5_m_per_s": 5.03, "resistivity_times_mean_free_path_1e-16_ohm_m2": 22.4, "lowest_plasma_frequency_eV": 2.16, "highest_plasma_frequency_eV": 3.97, "resistivity_times_mean_free_path_along_best_axis_1e-16_ohm_m2": 16.1, "resistivity_times_mean_free_path_along_worst_axis_1e-16_ohm_m2": 48.8}, "ground_state": {"method": "r²SCAN", "program": "dft", "energy_above_hull_meV_per_atom": 76, "magnetic_order": "none"}, "notes_on_the_results": {"notes": ["The plasma frequency is 3.97 eV along a, 3.95 along c and 2.16 along b, with a root mean square of 3.46. On their own k-mesh, these sums have 0.26 states per eV and atom at the Fermi level.", "The resistivity times λ is 16.1 × 10⁻¹⁶ Ω m² along c, 19.4 along a and 48.8 along b, with a harmonic mean of 22.4."]}, "run_times": {"this_property": ["r²SCAN single point with band energies, 5 runs (12 atoms, 240 k-points): from 8 s (bands at 90 k-points) to 39 s (bands at 320 k-points) on 16 vCPUs, summing to 1.9 min.", "BoltzTraP2, band interpolation and Boltzmann transport, 3 runs (12 atoms, 4 bands): from 3 s (90 irreducible k-points) to 5 s (520 irreducible k-points) on 4 vCPUs (AMD EPYC), summing to 11 s.", "Together these used 30 vCPU-minutes."]}}